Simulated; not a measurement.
{"what": "The passage of one Ta atom through monolayer h-BN with a single B vacancy whose 3 rim atoms are replaced by O.", "series": ["Metals through monolayer h-BN with a single B vacancy whose 3 rim atoms are replaced by O (the metal changes)", "Ta through openings in monolayer h-BN (the opening changes)"], "method": "Plane-wave PAW DFT in our DFT code, with a smooth cutoff about 540 eV, Gaussian smearing of 0.01 eV, a dipole correction and a search for lower electronic states at each minimum and top. Structures, and every value that names no other method, are from r²SCAN+rVV10 on Γ alone, at its own lattice constant. The values of HSE06+rVV10, rev-vdW-DF2, RPBE are single points at those structures, and not their own minima or saddles. HSE06's rVV10 has our DFT code's own fitted damping. RPBE has no dispersion. The periodic cell is neutral, with one guest, and the sheet free-standing, with no substrate, metal film or field. Energies are static, with no zero-point or thermal terms, and with collinear spin and no spin–orbit coupling.", "search": "The learned potential PET-MAD-S 1.6 proposed the structures: it dropped the atom on up to ten spots of each face (or of one, where they're alike) and put it at 16 random places in the sheet, all within 2.3 Å of the defect's middle, and relaxed 13 ways through, of which 1 had its minima relaxed in DFT. The minima and tops given here were then relaxed in r²SCAN+rVV10, with every atom free and the cell fixed, the tops by a climbing elastic band. The atom was also dropped into the widest channel in r²SCAN+rVV10 itself. The path is the lowest over all those hops, which may be joined through copies by symmetry. Hops that looked far lower than the highest weren't climbed. No path was tried on which the atom stays behind in place of one of the sheet's, so a lower route may exist.", "lab_check": "The barriers are unchecked, as we found no measured one for a metal's passage through a known opening. Against related measurements, mostly on supported sheets or bulk crystals, r²SCAN+rVV10 missed two of our marks. Taking a top under the free atom's energy plus 0.3 eV as passable, it gave 4 of 5 reported outcomes (3 of them inferred with DFT's help), but not the only one that was blocked, Au at bilayer silica. For K on graphene it gave a binding 46% (0.46 eV) stronger, and a height just over 7% lower, than those on graphite, against marks of 25% and 7%. It met our marks on 6 bond lengths in graphene's holes (1.2% off on average; 4 are EXAFS fits of N-doped carbon powders) and on adatoms' sites and magnetism (5 of 6 right, but not Co's site).", "known_errors": "The search can miss a lower path or minimum. A second one, with other random starts and twice the effort, moved 5 of 58 random cases' barriers by over 0.1 eV: one down by 0.4 eV (53%), and four up by 8 to 14%. Another learned potential led DFT to a barrier over 0.1 eV lower in 2 of 27 (by 4 to 5%), and to such a deeper minimum in 1 of 28 (by 7% of its binding). Cells about twice as large moved 10 barriers by 0.05 eV on average (1.5% of their mean, but 45% of the smallest), and their binding energies by up to 7%, though the cases that depend most on the k-mesh weren't among them. In 4 cases VASP, on the same structures, differed by up to 0.02 eV in the barrier (at most 8%) and up to 0.13 eV in the binding energy (29% of that one).", "definitions": "A minimum counts if the guest has pulled none of the sheet's atoms from its place and lies within 3.1 Å of the defect's axis, or else only where no other was found. A landing is the lowest such one that an atom dropped from that side relaxed into, which can lie within the sheet, or at which the proposed paths stopped at over 0.5 Å from the middle on that side, if the way from there has the same top. A barrier is the path's top over that landing, so it leaves out the energy to get away again afterwards. The binding energy is the free atom's and the empty sheet's, less that of the deepest minimum that counts, which needn't lie on the path. A height is over the sheet's middle plane, as that lies about the atom. The solid metal is bcc Ta.", "empty_sheet": {"cell": "O3B35N33", "unstrained_lattice_constant_A": 2.499, "faces_are_alike": true, "widest_straight_channel_radius_to_the_nuclei_A": 1.54, "buckling_A": 0.01, "cell_moment_muB": {"r²SCAN+rVV10": 0.0, "HSE06+rVV10": 0.0, "rev-vdW-DF2": 0.0, "RPBE": 0.0}, "highest_filled_and_lowest_empty_level_from_the_upper_vacuum_eV": {"r²SCAN+rVV10": [-6.14, -0.83], "HSE06+rVV10": [-6.69, -1.02]}, "about": "This is the lowest form that was found from starts near the plain cut. One whose atoms have hopped to other sites could be lower.", "largest_move_as_the_opening_relaxed_A": 0.1}, "free_atom_moment_muB": {"r²SCAN+rVV10": 3.0, "HSE06+rVV10": 3.0, "rev-vdW-DF2": 3.0, "RPBE": 3.0}, "outcome": "A trap lies on the path, out of which the atom has to climb about 1.9 eV in r²SCAN+rVV10, more than the barrier from above. In r²SCAN+rVV10 the cell's moment is 3 μB at the upper landing and 1 at the top, so the barrier assumes that the spin changes freely on the way. In its deepest minimum the guest has opened a bond of the sheet, and pushed one O 2.5 Å from its site. That minimum still counts, as each atom keeps at least half of its bonds.", "energies": {"barrier_from_above_eV": {"r²SCAN+rVV10": 0.9, "HSE06+rVV10": 0.92, "rev-vdW-DF2": 0.6, "RPBE": 0.67}, "binding_energy_eV": {"r²SCAN+rVV10": 2.24, "HSE06+rVV10": 1.96, "rev-vdW-DF2": 2.39, "RPBE": 1.75}, "top_over_the_free_atom_eV": {"r²SCAN+rVV10": -0.37, "HSE06+rVV10": -0.15, "rev-vdW-DF2": -0.52, "RPBE": 0.29}, "top_over_the_deepest_minimum_eV": {"r²SCAN+rVV10": 1.86, "HSE06+rVV10": 1.81, "rev-vdW-DF2": 1.87, "RPBE": 2.04}, "deepest_minimum_over_the_solid_metal_eV": {"r²SCAN+rVV10": 6.07}, "top_over_the_solid_metal_eV": {"r²SCAN+rVV10": 7.93}, "deepest_minimum_over_an_adatom_on_the_perfect_sheet_eV": {"r²SCAN+rVV10": -1.43, "HSE06+rVV10": -1.28, "rev-vdW-DF2": -1.72, "RPBE": -1.65}, "top_over_an_adatom_on_the_perfect_sheet_eV": {"r²SCAN+rVV10": 0.43, "HSE06+rVV10": 0.53, "rev-vdW-DF2": 0.15, "RPBE": 0.39}}, "agreement": {"barrier_from_above": "The 4 functionals span 0.32 eV (36% of r²SCAN+rVV10's value), and agree on the sign.", "binding_energy": "The 4 functionals span 0.64 eV (29% of r²SCAN+rVV10's value), and agree on the sign.", "top_over_the_free_atom": "The 4 functionals span 0.81 eV (219% of r²SCAN+rVV10's value), and differ in sign."}, "landing_from_above": {"height_A": 1.57, "nearest_neighbours_A": {"O": [2.21, 2.26, 2.34], "B": [2.32, 2.73]}, "guest_hirshfeld_moment_muB": 2.66, "guest_bader_charge_e": 0.66, "largest_move_of_a_sheet_atom_A": 0.39, "cell_moment_muB": {"r²SCAN+rVV10": 3.0, "HSE06+rVV10": 3.0, "rev-vdW-DF2": 3.0, "RPBE": 3.0}, "highest_filled_and_lowest_empty_level_from_the_upper_vacuum_eV": {"r²SCAN+rVV10": [-3.52, -2.32], "HSE06+rVV10": [-3.93, -2.02]}}, "deepest_minimum": {"height_A": -1.04, "nearest_neighbours_A": {"O": [1.81, 2.29, 2.3], "B": [2.16, 2.19]}, "guest_hirshfeld_moment_muB": 0.7, "guest_bader_charge_e": 1.37, "sheet_bonds_opened": ["B–O from 1.37 to 2.93 Å"], "largest_move_of_a_sheet_atom_A": 2.45, "cell_moment_muB": {"r²SCAN+rVV10": 1.0, "HSE06+rVV10": 1.0, "rev-vdW-DF2": 1.0, "RPBE": 1.0}, "highest_filled_and_lowest_empty_level_from_the_upper_vacuum_eV": {"r²SCAN+rVV10": [-3.32, -1.79], "HSE06+rVV10": [-3.66, -1.66]}}, "top_of_the_path": {"height_A": 1.18, "nearest_neighbours_A": {"O": [2.04, 2.17, 2.31], "B": [2.2, 2.27, 2.54], "N": [2.46]}, "guest_hirshfeld_moment_muB": 0.84, "guest_bader_charge_e": 1.17, "sheet_bonds_opened": ["B–O from 1.37 to 2.18 Å"], "largest_move_of_a_sheet_atom_A": 1.0, "cell_moment_muB": {"r²SCAN+rVV10": 1.0, "HSE06+rVV10": 1.0, "rev-vdW-DF2": 1.0, "RPBE": 1.0}, "highest_filled_and_lowest_empty_level_from_the_upper_vacuum_eV": {"r²SCAN+rVV10": [-3.47, -2.54], "HSE06+rVV10": [-3.82, -2.29]}, "energy_of_bending_the_sheet_alone_eV": 5.39}, "path": {"about": "From above to below, in r²SCAN+rVV10. Energies count from the landing from above, and the images' include the smearing's entropy.", "steps": [{"minimum_eV": 0.0, "height_A": 1.57, "nearest_neighbours_A": {"O": [2.21, 2.26, 2.34], "B": [2.32, 2.73]}}, {"hop": "climbed", "top_eV": 0.9, "images_height_A": [1.57, 1.56, 1.18, 0.66, 0.31, -0.39, -1.0, -1.04], "images_eV": [0.0, 0.02, 0.9, 0.78, 0.7, 0.7, -0.88, -0.96], "images_cell_moment_muB": [3.0, 3.0, 1.0, 1.0, 1.0, 1.0, 1.0, 1.0]}, {"minimum_eV": -0.96, "height_A": -1.04, "nearest_neighbours_A": {"O": [1.81, 2.29, 2.3], "B": [2.16, 2.19]}}, {"hop": "climbed", "top_eV": 0.42, "images_height_A": [-1.04, -0.97, -0.76, -0.37, 0.23], "images_eV": [-0.96, -0.8, 0.42, 0.18, 0.19], "images_cell_moment_muB": [1.0, 1.0, 1.0, 1.0, 1.0]}, {"minimum_eV": 0.19, "height_A": 0.23, "nearest_neighbours_A": {"O": [1.93, 2.02, 2.1], "B": [2.25, 2.42, 2.45, 2.67], "N": [2.6]}}, {"hop": "climbed", "top_eV": 0.29, "images_height_A": [0.23, 0.58, 0.84, 1.0, 1.04], "images_eV": [0.19, 0.29, -0.45, -0.89, -0.96], "images_cell_moment_muB": [1.0, 1.0, 1.0, 1.0, 1.0]}, {"minimum_eV": -0.96, "height_A": 1.04, "nearest_neighbours_A": {"O": [1.81, 2.29, 2.3], "B": [2.16, 2.19]}}, {"hop": "a copy of another by symmetry", "top_eV": 0.9, "images_height_A": [1.04, 1.0, 0.39, -0.31, -0.66, -1.18, -1.56, -1.57], "images_eV": [-0.96, -0.88, 0.7, 0.7, 0.78, 0.9, 0.02, 0.0], "images_cell_moment_muB": [1.0, 1.0, 1.0, 1.0, 1.0, 1.0, 3.0, 3.0]}, {"minimum_eV": 0.0, "height_A": -1.57, "nearest_neighbours_A": {"O": [2.21, 2.26, 2.34], "B": [2.32, 2.73]}}], "crosses_this_far_from_the_axis_A": 0.5}, "structures": {"about": "Cartesian positions in Å, from r²SCAN+rVV10, of the guest and of 24 of the sheet's atoms about its way.", "cell": [[14.996, 0.0, 0.0], [-7.498, 12.987, 0.0], [0.0, 0.0, 14.0]], "empty": ["O 1.34 -0.77 0.00", "B -1.22 2.17 0.00", "O 0.00 1.54 0.00", "N -1.25 3.62 0.00", "B 1.27 -2.14 0.00", "N 2.51 -2.89 0.00", "B 2.49 -0.03 0.00", "N 3.76 -0.73 0.00", "B 1.22 2.17 0.00", "N 2.46 1.42 0.00", "N 1.25 3.62 0.00", "B 3.76 -2.17 0.00", "B 3.72 2.15 0.00", "N -3.76 -0.73 0.00", "B -2.50 -4.33 0.00", "B -3.76 -2.17 0.00", "N -2.51 -2.89 0.00", "B -2.49 -0.03 0.00", "O -1.34 -0.77 0.00", "B -3.72 2.15 0.00", "N -2.46 1.42 0.00", "B 0.00 -4.30 0.00", "B -1.27 -2.14 0.00", "N 0.00 -2.84 0.00"], "landing_from_above": ["Ta -0.49 -0.23 1.59", "O 1.31 -0.79 0.19", "B -1.28 2.21 0.03", "O -0.03 1.55 0.27", "N -1.25 3.64 -0.08", "B 1.27 -2.18 -0.03", "N 2.51 -2.89 -0.07", "B 2.49 -0.03 0.16", "N 3.74 -0.73 0.08", "B 1.22 2.19 0.17", "N 2.44 1.41 0.19", "N 1.24 3.61 0.04", "B 3.76 -2.17 0.00", "B 3.72 2.15 0.13", "N -3.73 -0.73 0.21", "B -2.50 -4.33 -0.04", "B -3.75 -2.15 0.09", "N -2.50 -2.89 -0.03", "B -2.41 -0.03 0.31", "O -1.30 -0.78 -0.39", "B -3.73 2.15 -0.03", "N -2.47 1.45 -0.01", "B 0.00 -4.32 -0.14", "B -1.27 -2.16 -0.18", "N 0.01 -2.86 -0.17"], "deepest_minimum": ["Ta -0.60 -0.30 -1.47", "O 1.31 -0.79 -0.32", "B -1.30 2.24 -0.01", "O -0.05 1.56 -0.24", "N -1.26 3.65 0.18", "B 1.27 -2.22 -0.10", "N 2.52 -2.89 0.13", "B 2.49 -0.03 -0.16", "N 3.74 -0.72 -0.02", "B 1.21 2.20 -0.12", "N 2.43 1.42 -0.16", "N 1.23 3.62 0.02", "B 3.76 -2.16 0.09", "B 3.71 2.16 -0.06", "N -3.74 -0.68 -0.35", "B -2.49 -4.29 -0.09", "B -3.72 -2.13 -0.27", "N -2.49 -2.87 -0.28", "B -2.52 0.10 -0.57", "O -1.09 -1.89 -2.17", "B -3.76 2.19 0.11", "N -2.50 1.49 -0.02", "B 0.01 -4.33 0.04", "B -1.20 -2.24 -0.65", "N 0.05 -2.91 -0.15"], "top_of_the_path": ["Ta -0.34 -0.72 0.88", "O 1.39 -0.79 -0.44", "B -1.29 2.20 0.28", "O -0.05 1.51 0.35", "N -1.26 3.63 0.16", "B 1.32 -2.21 -0.35", "N 2.54 -2.91 -0.20", "B 2.53 -0.03 -0.17", "N 3.77 -0.73 -0.13", "B 1.20 2.16 0.14", "N 2.44 1.41 0.00", "N 1.23 3.59 0.10", "B 3.78 -2.18 -0.13", "B 3.72 2.15 0.01", "N -3.72 -0.72 0.25", "B -2.52 -4.31 -0.19", "B -3.74 -2.15 -0.02", "N -2.54 -2.89 -0.32", "B -2.46 0.00 0.54", "O -1.15 -0.85 -0.98", "B -3.76 2.17 0.23", "N -2.50 1.47 0.35", "B 0.00 -4.31 -0.14", "B -1.30 -2.14 -0.49", "N 0.02 -2.85 -0.31"]}, "run_times": ["relaxation with r²SCAN+rVV10 in our DFT code (2 atoms): 4 s on 8 vCPUs (AMD EPYC).", "starting structures, relaxed by the learned potential PET-MAD-S 1.6 (71 atoms): 59 s on 4 vCPUs (AMD EPYC).", "r²SCAN+rVV10 relaxations in our DFT code, with searches for lower electronic states, 10 runs (71 to 72 atoms): 30 to 565 s each on 16 vCPUs (AMD EPYC).", "a search for resting places and paths, by the learned potential PET-MAD-S 1.6 (72 atoms): 2,089 s on 8 vCPUs (AMD EPYC).", "r²SCAN+rVV10 climbing elastic band in our DFT code, with a search for lower electronic states at its top, 3 runs (72 atoms): 533 to 1,337 s each on 16 vCPUs (AMD EPYC).", "single points in our DFT code, with searches for lower electronic states, by r²SCAN+rVV10, rev-vdW-DF2, RPBE, 5 runs (1 to 72 atoms): 58 to 174 s each on 16 vCPUs (AMD EPYC).", "HSE06+rVV10 single point in our DFT code, started from r²SCAN+rVV10's, with searches for lower electronic states, 4 runs (71 to 72 atoms): 20 to 37 s each on one H200.", "single points in our DFT code, with searches for lower electronic states, by r²SCAN+rVV10 (71 atoms): 37 s on 16 vCPUs (AMD EPYC).", "HSE06+rVV10 single point in our DFT code, started from r²SCAN+rVV10's, with searches for lower electronic states (1 atoms): 27 s on one H100.", "r²SCAN+rVV10 relaxation of the solid metal in our DFT code (1 atoms): 10 s on 8 vCPUs (AMD EPYC)."]}